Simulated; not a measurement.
{"formula": "Ti2Mn2Fe2GaAl", "space_group": "P-4m2", "property": "band gap", "method": {"name": "HSE06, without phonons or spin–orbit coupling", "program": "dft", "known_error": "In our tests HSE06 closed several narrow gaps, of up to 0.3 eV, and an optical one of 0.75 eV. A zero can also be false where the real crystal has a lower symmetry."}, "notes": ["The remaining notes are on the crystal's structure and ground state.", "r²SCAN puts the magnetic metals Cr, Fe and Co too low in energy beside many of their compounds, so one that has been made can seem unstable, most of all where that element is among its competing phases.", "r²SCAN can give a metal moments that are too large, or that the real one lacks, and can choose the wrong order."], "values": {"band_gap_eV": 0.0}, "structure": {"cell": {"a": 4.258, "c": 6.047}, "sites": [["Ti", "1a", 0, 0, 0], ["Ti", "1c", 0.5, 0.5, 0.5], ["Mn", "2g", 0, 0.5, 0.25], ["Fe", "2g", 0, 0.5, 0.7492], ["Ga", "1b", 0.5, 0.5, 0], ["Al", "1d", 0, 0, 0.5]], "relaxed_in": "r²SCAN", "starting_structure": "a calculated one from the Open Quantum Materials Database"}, "ground_state": {"method": "r²SCAN", "program": "dft", "energy_above_hull_meV_per_atom": 27, "band_gap_eV": 0.0, "magnetic_order": "ferrimagnetic"}, "notes_on_the_results": {"notes": ["Neither spin has a gap at the Fermi level in HSE06."]}, "run_times": {"this_property": ["HSE06 single point with band energies (8 atoms, 245 k-points, bands at 10 k-points, spin-polarised): 51 s on 16 vCPUs (AMD EPYC).", "HSE06 single point (8 atoms, 245 k-points, spin-polarised): 42 s on 16 vCPUs (AMD EPYC).", "Together these used 25 vCPU-minutes."]}}